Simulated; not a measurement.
{"series": "Core levels after adsorption of compounds of Mo on bare anatase TiO₂(101)", "what_changes": "the ligands", "about": "These values are gathered from the members' own records, and the series may have further members that aren't given here. A pair of members is compared in the methods that have both. The methods disagree on it if two put it in opposite orders, each by more than any stated margin, and it's otherwise too close to tell if one is within that margin. Signs are counted likewise. A percentage is null where the mean size is within the margin. Agreement between methods doesn't show that they're right.", "quantities": [{"quantity": "Mo 3d5/2 binding energy from the clean face's vacuum level, in eV", "methods_and_checks": ["Plane-wave PAW DFT in VASP 6.6.1, as the difference of total energies with and without a core hole, corrected on a surface for the hole's periodic images. Each functional takes the same structure, which r²SCAN+rVV10 in our DFT code relaxed, mostly from a learned potential's proposal. Each element's binding energies are tied to one measured line, so the functionals' agreement on their size shows little, and it's their changes between members that test them. The runs have a frozen core, and on our test molecules r²SCAN's 2p shifts of Al, Si, P and S were on average 6 to 7% larger than all-electron PySCF's, by up to 0.6 eV, and some metals' were off by as large a share or more. A small shift whose initial- and final-state parts nearly cancel can be off by a larger one. A member with unlike atoms of an element gives the sort that its note names. Unless the quantity names an element, that atom can be of another element from one member to the next, as the one that binds comes first. Outside metals each face has its own zero, its vacuum level, so a change of binding energy between faces includes that of their potentials, and spectra wouldn't show it as it stands. Members can differ in their site and coverage, and their own records have the known errors."], "members": [{"member": "MoO2Cl2", "note": "3d5/2 of Mo in MoO2Cl2, bonded to 2 O and 2 Cl, and to O of the surface; its own record has a doubt; its sort is unchecked against measurements. Its energy was slow to settle, probably as electrons drifted into a level that the hole pulls down, so every functional's value may include some or all of that transfer.", "r²SCAN": 238.0, "HSE06": 238.83, "PBEsol": 237.45}, {"member": "MoOCl4", "note": "3d5/2 of Mo in MoOCl4, bonded to O and 4 Cl, and to O of the surface; its own record has a doubt; its sort is unchecked against measurements. Its energy was slow to settle, probably as electrons drifted into a level that the hole pulls down, so every functional's value may include some or all of that transfer.", "r²SCAN": 238.32, "HSE06": 239.22, "PBEsol": 237.73}, {"member": "MoF6", "note": "3d5/2 of Mo in MoF6, bonded to 6 F, and to O of the surface; its own record has a doubt; its sort is unchecked against measurements. Its energy was slow to settle, probably as electrons drifted into a level that the hole pulls down, so every functional's value may include some or all of that transfer. Its values, but for PBEsol's, are from a second start, which stops sooner, with less transfer of electrons, and where a transfer is real the first may be the better.", "r²SCAN": 240.42, "HSE06": 241.61, "PBEsol": 239.67}, {"member": "Mo(CO)6", "note": "", "r²SCAN": 234.61, "HSE06": 234.66, "PBEsol": 234.47}], "agreement": {"margin": 0.1, "all methods": {"on_each_member's_sign": {"agree": 4, "disagree": 0}, "on_each_pair's_order": {"agree": 6, "disagree": 0}}, "HSE06 against r²SCAN": {"on_each_member's_sign": {"agree": 4, "disagree": 0}, "on_each_pair's_order": {"agree": 6, "disagree": 0}, "mean_difference": 0.743, "mean_absolute_difference_as_percent_of_the_mean_size": 0.3, "mean_absolute_difference_in_changes_between_members_as_percent_of_their_mean_size": 19.7}, "PBEsol against r²SCAN": {"on_each_member's_sign": {"agree": 4, "disagree": 0}, "on_each_pair's_order": {"agree": 6, "disagree": 0}, "mean_difference": -0.508, "mean_absolute_difference_as_percent_of_the_mean_size": 0.2, "mean_absolute_difference_in_changes_between_members_as_percent_of_their_mean_size": 10.5}}}, {"quantity": "shift of the named atom's line from the free molecule's, in eV", "methods_and_checks": ["Plane-wave PAW DFT in VASP 6.6.1, as the difference of total energies with and without a core hole, corrected on a surface for the hole's periodic images. Each functional takes the same structure, which r²SCAN+rVV10 in our DFT code relaxed, mostly from a learned potential's proposal. Each element's binding energies are tied to one measured line, so the functionals' agreement on their size shows little, and it's their changes between members that test them. The runs have a frozen core, and on our test molecules r²SCAN's 2p shifts of Al, Si, P and S were on average 6 to 7% larger than all-electron PySCF's, by up to 0.6 eV, and some metals' were off by as large a share or more. A small shift whose initial- and final-state parts nearly cancel can be off by a larger one. A member with unlike atoms of an element gives the sort that its note names. Unless the quantity names an element, that atom can be of another element from one member to the next, as the one that binds comes first. Outside metals each face has its own zero, its vacuum level, so a change of binding energy between faces includes that of their potentials, and spectra wouldn't show it as it stands. Members can differ in their site and coverage, and their own records have the known errors."], "members": [{"member": "MoO2Cl2", "note": "3d5/2 of Mo in MoO2Cl2, bonded to 2 O and 2 Cl, and to O of the surface; counted from free MoO2Cl2's Mo bonded to 2 O and 2 Cl; its own record has a doubt; its sort is unchecked against measurements. Its energy was slow to settle, probably as electrons drifted into a level that the hole pulls down, so every functional's value may include some or all of that transfer.", "r²SCAN": -1.61, "HSE06": -1.44, "PBEsol": -1.69}, {"member": "MoOCl4", "note": "3d5/2 of Mo in MoOCl4, bonded to O and 4 Cl, and to O of the surface; counted from free MoOCl4's Mo bonded to O and 4 Cl; its own record has a doubt; its sort is unchecked against measurements. Its energy was slow to settle, probably as electrons drifted into a level that the hole pulls down, so every functional's value may include some or all of that transfer.", "r²SCAN": -1.75, "HSE06": -1.57, "PBEsol": -1.8}, {"member": "MoF6", "note": "3d5/2 of Mo in MoF6, bonded to 6 F, and to O of the surface; counted from free MoF6's Mo bonded to 6 F; its own record has a doubt; its sort is unchecked against measurements. Its energy was slow to settle, probably as electrons drifted into a level that the hole pulls down, so every functional's value may include some or all of that transfer. Its values, but for PBEsol's, are from a second start, which stops sooner, with less transfer of electrons, and where a transfer is real the first may be the better.", "r²SCAN": -3.26, "HSE06": -3.21, "PBEsol": -3.24}, {"member": "Mo(CO)6", "note": "", "r²SCAN": -0.23, "HSE06": -0.19, "PBEsol": -0.32}], "agreement": {"margin": 0.1, "all methods": {"on_each_member's_sign": {"agree": 4, "disagree": 0}, "on_each_pair's_order": {"agree": 6, "disagree": 0}}, "HSE06 against r²SCAN": {"on_each_member's_sign": {"agree": 4, "disagree": 0}, "on_each_pair's_order": {"agree": 6, "disagree": 0}, "mean_difference": 0.11, "mean_absolute_difference_as_percent_of_the_mean_size": 6.4, "mean_absolute_difference_in_changes_between_members_as_percent_of_their_mean_size": 5.9}, "PBEsol against r²SCAN": {"on_each_member's_sign": {"agree": 4, "disagree": 0}, "on_each_pair's_order": {"agree": 6, "disagree": 0}, "mean_difference": -0.05, "mean_absolute_difference_as_percent_of_the_mean_size": 3.5, "mean_absolute_difference_in_changes_between_members_as_percent_of_their_mean_size": 3.9}}}, {"quantity": "Cl 2p3/2 binding energy from the clean face's vacuum level, in eV", "methods_and_checks": ["Plane-wave PAW DFT in VASP 6.6.1, as the difference of total energies with and without a core hole, corrected on a surface for the hole's periodic images. Each functional takes the same structure, which r²SCAN+rVV10 in our DFT code relaxed, mostly from a learned potential's proposal. Each element's binding energies are tied to one measured line, so the functionals' agreement on their size shows little, and it's their changes between members that test them. The runs have a frozen core, and on our test molecules r²SCAN's 2p shifts of Al, Si, P and S were on average 6 to 7% larger than all-electron PySCF's, by up to 0.6 eV, and some metals' were off by as large a share or more. A small shift whose initial- and final-state parts nearly cancel can be off by a larger one. A member with unlike atoms of an element gives the sort that its note names. Unless the quantity names an element, that atom can be of another element from one member to the next, as the one that binds comes first. Outside metals each face has its own zero, its vacuum level, so a change of binding energy between faces includes that of their potentials, and spectra wouldn't show it as it stands. Members can differ in their site and coverage, and their own records have the known errors."], "members": [{"member": "MoO2Cl2", "note": "2p3/2 of Cl in MoO2Cl2, bonded to Mo, and to Ti of the surface; its own record has a doubt; its sort is unchecked against measurements", "r²SCAN": 203.68, "HSE06": 203.79, "PBEsol": 203.7}, {"member": "MoOCl4", "note": "2p3/2 of Cl in MoOCl4, bonded to Mo, and to Ti of the surface; the mean of 1 at 203.34 and 1 at 204.10 in r²SCAN; its own record has a doubt; its sort is unchecked against measurements", "r²SCAN": 203.72, "HSE06": 203.81, "PBEsol": 203.72}], "agreement": {"margin": 0.1, "all methods": {"on_each_member's_sign": {"agree": 2, "disagree": 0}, "on_each_pair's_order": {"agree": 0, "disagree": 0, "too_close_to_tell": 1}}, "HSE06 against r²SCAN": {"on_each_member's_sign": {"agree": 2, "disagree": 0}, "on_each_pair's_order": {"agree": 0, "disagree": 0, "too_close_to_tell": 1}, "mean_difference": 0.1, "mean_absolute_difference_as_percent_of_the_mean_size": 0.0, "mean_absolute_difference_in_changes_between_members_as_percent_of_their_mean_size": null}, "PBEsol against r²SCAN": {"on_each_member's_sign": {"agree": 2, "disagree": 0}, "on_each_pair's_order": {"agree": 0, "disagree": 0, "too_close_to_tell": 1}, "mean_difference": 0.01, "mean_absolute_difference_as_percent_of_the_mean_size": 0.0, "mean_absolute_difference_in_changes_between_members_as_percent_of_their_mean_size": null}}}, {"quantity": "O 1s binding energy from the clean face's vacuum level, in eV", "methods_and_checks": ["Plane-wave PAW DFT in VASP 6.6.1, as the difference of total energies with and without a core hole, corrected on a surface for the hole's periodic images. Each functional takes the same structure, which r²SCAN+rVV10 in our DFT code relaxed, mostly from a learned potential's proposal. Each element's binding energies are tied to one measured line, so the functionals' agreement on their size shows little, and it's their changes between members that test them. The runs have a frozen core, and on our test molecules r²SCAN's 2p shifts of Al, Si, P and S were on average 6 to 7% larger than all-electron PySCF's, by up to 0.6 eV, and some metals' were off by as large a share or more. A small shift whose initial- and final-state parts nearly cancel can be off by a larger one. A member with unlike atoms of an element gives the sort that its note names. Unless the quantity names an element, that atom can be of another element from one member to the next, as the one that binds comes first. Outside metals each face has its own zero, its vacuum level, so a change of binding energy between faces includes that of their potentials, and spectra wouldn't show it as it stands. Members can differ in their site and coverage, and their own records have the known errors."], "members": [{"member": "MoO2Cl2", "note": "1s of O in MoO2Cl2, bonded to Mo, and to Ti of the surface; its own record has a doubt; its sort is unchecked against measurements", "r²SCAN": 536.3, "HSE06": 536.38, "PBEsol": 536.35}, {"member": "MoOCl4", "note": "1s of O in MoOCl4, bonded to Mo; its own record has a doubt; its sort is unchecked against measurements", "r²SCAN": 537.18, "HSE06": 537.4, "PBEsol": 537.12}, {"member": "Mo(CO)6", "note": "", "r²SCAN": 539.47, "HSE06": 539.5, "PBEsol": 539.39}], "agreement": {"margin": 0.1, "all methods": {"on_each_member's_sign": {"agree": 3, "disagree": 0}, "on_each_pair's_order": {"agree": 3, "disagree": 0}}, "HSE06 against r²SCAN": {"on_each_member's_sign": {"agree": 3, "disagree": 0}, "on_each_pair's_order": {"agree": 3, "disagree": 0}, "mean_difference": 0.11, "mean_absolute_difference_as_percent_of_the_mean_size": 0.0, "mean_absolute_difference_in_changes_between_members_as_percent_of_their_mean_size": 6.0}, "PBEsol against r²SCAN": {"on_each_member's_sign": {"agree": 3, "disagree": 0}, "on_each_pair's_order": {"agree": 3, "disagree": 0}, "mean_difference": -0.03, "mean_absolute_difference_as_percent_of_the_mean_size": 0.0, "mean_absolute_difference_in_changes_between_members_as_percent_of_their_mean_size": 4.1}}}, {"quantity": "shift from the substrate's own line, of a surface atom that the species has changed, in eV", "methods_and_checks": ["Plane-wave PAW DFT in VASP 6.6.1, as the difference of total energies with and without a core hole, corrected on a surface for the hole's periodic images. Each functional takes the same structure, which r²SCAN+rVV10 in our DFT code relaxed, mostly from a learned potential's proposal. Each element's binding energies are tied to one measured line, so the functionals' agreement on their size shows little, and it's their changes between members that test them. The runs have a frozen core, and on our test molecules r²SCAN's 2p shifts of Al, Si, P and S were on average 6 to 7% larger than all-electron PySCF's, by up to 0.6 eV, and some metals' were off by as large a share or more. A small shift whose initial- and final-state parts nearly cancel can be off by a larger one. A member with unlike atoms of an element gives the sort that its note names. Unless the quantity names an element, that atom can be of another element from one member to the next, as the one that binds comes first. Outside metals each face has its own zero, its vacuum level, so a change of binding energy between faces includes that of their potentials, and spectra wouldn't show it as it stands. Members can differ in their site and coverage, and their own records have the known errors."], "members": [{"member": "MoO2Cl2", "note": "2p3/2 of surface Ti bonded to 5 O, and to O of the species; its own record has a doubt; its sort is unchecked against measurements", "r²SCAN": 0.05, "HSE06": 0.03, "PBEsol": 0.04}, {"member": "MoOCl4", "note": "2p3/2 of surface Ti bonded to 5 O, and to Cl of the species; its own record has a doubt; its sort is unchecked against measurements", "r²SCAN": -0.13, "HSE06": -0.15, "PBEsol": -0.13}, {"member": "MoF6", "note": "1s of surface O bonded to 3 Ti, and to Mo of the species; its sort is unchecked against measurements", "r²SCAN": 0.89, "HSE06": 0.98, "PBEsol": 0.83}, {"member": "Mo(CO)6", "note": "2p3/2 of surface Ti bonded to 5 O, and to O of the species; its own record has a doubt; its sort is unchecked against measurements. Its energy was slow to settle, probably as electrons drifted into a level that the hole pulls down, so every functional's value may include some or all of that transfer.", "HSE06": -0.17, "PBEsol": -0.11}]}]}